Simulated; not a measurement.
{"formula": "CsKMgF4", "space_group": "I4mm", "property": "effective masses", "method": {"name": "r²SCAN without spin–orbit coupling or phonons, as the bare bands' conductivity masses, averaged over each edge's carriers at 300 K", "program": "The DFT code and BoltzTraP2 26.3.1", "known_error": "In our tests against HSE06 with spin–orbit coupling, r²SCAN's mean masses were 8% off for the electrons of 12 semiconductors and 13% off for the holes of nine, which were mostly too light."}, "notes": ["A carrier's mass is the harmonic mean over directions.", "The distance to the next band is the least at one k-point, among the states within 0.1 eV of the edge.", "Coordinates of k are in the reciprocal axes of the conventional cell.", "The remaining notes are on the crystal's structure and ground state.", "The gap of a halide in r²SCAN is typically 25 to 35% too narrow, by our tests."], "values": {"electron_mass_mₑ": 0.58, "electron_masses_by_direction_mₑ": {"in the ab plane": 0.58, "along c": 0.57}, "electron_density_of_states_mass_mₑ": 0.57, "effective_density_of_conduction_states_at_300_K_per_cm3": 1.1e+19, "conduction_bottom_at": "Γ", "distance_to_the_next_conduction_band_eV": 1.25, "hole_mass_mₑ": 2.6, "hole_masses_by_direction_mₑ": {"in the ab plane": 1.8, "along c": 33}, "hole_density_of_states_mass_mₑ": 6.7, "effective_density_of_valence_states_at_300_K_per_cm3": 4.4e+20, "valence_top_at": "zone-boundary point k = (0.5, 0.5, 0)", "distance_to_the_next_valence_band_eV": 0.0}, "structure": {"cell": {"a": 4.067, "c": 14.489}, "sites": [["Cs", "2a", 0, 0, 0], ["K", "2a", 0, 0, 0.2872], ["Mg", "2a", 0, 0, 0.6603], ["F", "2a", 0, 0, 0.5239], ["F", "2a", 0, 0, 0.7972], ["F", "4b", 0, 0.5, 0.1632]], "relaxed_in": "r²SCAN", "starting_structure": "a calculated one from the Alexandria database"}, "ground_state": {"method": "r²SCAN", "program": "dft", "energy_above_hull_meV_per_atom": 24, "magnetic_order": "none"}, "run_times": {"this_property": ["r²SCAN single point with band energies, 3 runs (7 atoms, 72 k-points): from 8 s (bands at 48 k-points) to 17 s (bands at 185 k-points) on 4 vCPUs (AMD EPYC), summing to 36 s.", "r²SCAN single point with band energies, 2 runs (7 atoms, 72 k-points, bands at 320 k-points): 6 to 8 s each on 16 vCPUs.", "BoltzTraP2, band interpolation and Boltzmann transport (7 atoms, 5 bands, 442 irreducible k-points): 6 s on 4 vCPUs (AMD EPYC).", "Together these used 6.5 vCPU-minutes."]}}